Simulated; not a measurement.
{"formula": "SrClF", "space_group": "P4/nmm", "property": "point defect", "of": {"defect": "interstitial Cl"}, "method": {"name": "DD-RSH-CAM supercell at one k-point, with the atoms held where r²SCAN left them after a search in PBEsol, and corrected for its size", "program": "VASP 6.6.1, with our DFT code for the band gap and the permittivities, and pydefect 0.10.1 for the correction"}, "notes": ["Charges from +1 to −1 were calculated, in a supercell of 48 atoms whose images lie 10.8 Å apart. There, at one mean-value k-point, away from Γ, VASP relaxed twelve defect structures with PBEsol, and then, with r²SCAN, the best at each charge that the defect held. A relaxation stops, often at its first step in the second functional, once it is predicted to gain under 4 meV more in the first or 8 meV in the second, and that gain is counted. One that runs out of steps may have up to 50 meV left. The size correction (after Kumagai and Oba) uses a static permittivity of 8.1.", "Only its likeliest places were calculated, so a lower one may have been missed. Only the nearest neighbours are listed, so longer bonds may be left out.", "In our tests on seven alkali halides, DD-RSH-CAM's gap was within 0.45 eV of the measured one in five, and 0.8 and 1.3 eV too wide in the two fluorides. So this gap may be too wide, and levels may lie nearer one edge or both than is given.", "The remaining notes are on the crystal's structure and ground state.", "The gap of a halide in r²SCAN is typically 25 to 35% too narrow, by our tests."], "caution": "Some of these results are doubtful; see the notes after them.", "structure": {"origin_choice": 2, "cell": {"a": 4.124, "c": 6.98}, "sites": [["Sr", "2c", 0.25, 0.25, 0.2002], ["Cl", "2c", 0.25, 0.25, 0.6453], ["F", "2a", 0.75, 0.25, 0]], "relaxed_in": "r²SCAN", "starting_structure": "a measured one from the Crystallography Open Database"}, "values": {"host_band_gap_eV": 9.41, "stable_charges": [1, -1], "further_charges_may_be_stable": true, "transition_levels": [{"charges": "+1/-1", "above_valence_band_eV": 3.64, "below_conduction_band_eV": 5.77}]}, "ground_state": {"method": "r²SCAN", "program": "our DFT code", "energy_above_hull_meV_per_atom": 0, "magnetic_order": "none"}, "notes_on_the_results": {"notes": ["VASP then ran DD-RSH-CAM on three of the defect's structures and on the perfect cell, with the atoms held. Those are the states that were stable in r²SCAN or might become so, and the hybrid hasn't tested any other charge. The valence-band top is the perfect cell's highest level, moved by r²SCAN's step from its k-point to the true top, and the gap of 9.4 eV is DD-RSH-CAM's by our DFT code. DD-RSH-CAM's share of exact exchange falls from 100% at short range to 36% at long range, which is the inverse of the crystal's electronic permittivity, and is half way between at 0.3 Å.", "As the Fermi level rises through the gap, the defect's charge goes from +1 to −1. (+1/−1) lies 3.64 eV above the valence-band top and 5.77 eV below the conduction-band bottom. It takes more than one electron at once, but there the charge 0 lies 0.10 eV higher, so near that a negative U isn't shown.", "Counting from the valence-band top, the study from r²SCAN's energies, in HSE06's gap of 7.4 eV, has (+1/−1) at 2.56 eV. That puts (+1/−1) 4.81 eV below HSE06's conduction-band bottom.", "At a charge of −1, it has 4 Cl at 2.86 Å, 4 Sr at 2.87 Å and 2 F at 3.37 Å. At a charge of +1, it has 2 Cl at 2.20 Å.", "At a charge of +1, DD-RSH-CAM leaves a force of 0.8 eV/Å, net of any in the perfect cell, on an atom, so that state might gain up to some tenths of an eV by relaxing."], "on_the_method": {"known_error": "This sort of defect wasn't checked systematically, but donors' levels deeper than 0.1 eV were 0.4 eV from measured ones on average, and anion vacancies' 0.2 eV."}}, "run_times": {"this_property": ["Our DFT code, r²SCAN DFPT permittivity and Born charges with their ground state (6 atoms, 72 k-points, further k-points of its own for the field's response): 10 s on 4 vCPUs (AMD EPYC).", "Our DFT code, RPA@r²SCAN dielectric matrix at one q-point with its ground state (6 atoms, 4 k-points, 1,065 empty bands, 150 eV screening cutoff): 6 s on 16 vCPUs (AMD EPYC).", "Our DFT code, DD-RSH-CAM single point (6 atoms, 75 k-points): 10 s on 16 vCPUs (Intel Xeon).", "Our DFT code, r²SCAN single point (6 atoms, 72 k-points): 8 s on 4 vCPUs (Intel Xeon).", "Our DFT code, HSE06 single point (6 atoms, 75 k-points): 8 s on 16 vCPUs (Intel Xeon).", "Our DFT code, r²SCAN single point with band energies (6 atoms, 245 k-points, bands at 4 k-points): 9 s on 4 vCPUs (Intel Xeon).", "Our DFT code, r²SCAN DFPT Γ-point phonons, permittivity and Born charges with their ground state (6 atoms, 72 k-points, further k-points of its own for the field's response): 15 s on 4 vCPUs (AMD EPYC).", "pydefect, finite-size charge corrections, 14 runs: 2 to 3 s each on 4 vCPUs (AMD EPYC), summing to 30 s.", "Its runs, timed or not, include those on the perfect crystal, and the semilocal search for the defect's structures."]}}